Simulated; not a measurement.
{"formula": "Sr3Ca2Au", "space_group": "Immm", "property": "Mössbauer parameters", "of": {"nucleus": "197Au"}, "method": {"name": "r²SCAN", "program": "dft", "known_error": "Those of linear gold(I) were 11 to 38% too small, and those of square-planar gold(III) up to 1.9 mm/s off, most of all where the measured one is near zero."}, "notes": ["Spin–orbit coupling is left out, which can move the gradients at and beside Au. In our tests it moved some heavy elements' by next to nothing, and Bi's in Bi₂Se₃ by over half.", "The line was fitted to shifts from −1.47 to +2.45 mm/s, so one outside that range may be further off."], "structure": {"cell": {"a": 4.242, "b": 6.061, "c": 21.162}, "sites": [["Sr", "2a", 0, 0, 0], ["Sr", "4i", 0, 0, 0.3931], ["Ca", "4i", 0, 0, 0.2049], ["Au", "2d", 0.5, 0, 0.5]], "relaxed_in": "r²SCAN", "starting_structure": "a calculated one from the Alexandria database"}, "values": {"sites": {"Au": {"isomer_shift_mm_per_s": null, "quadrupole_splitting_mm_per_s": 0.57, "Vzz_1e21_V_per_m2": 5.16, "asymmetry": 0.45, "Vzz_axis": "along b (towards a neighbouring Sr)"}}}, "ground_state": {"method": "r²SCAN", "program": "dft", "energy_above_hull_meV_per_atom": null, "magnetic_order": null}, "notes_on_the_results": {"notes": ["The parameters are for atoms at rest. Velocities are for the γ ray of 77.3 keV. The splitting has the sign of eQVzz, for the ground level's tabulated quadrupole moment Q of +547 mb (Stone, IAEA, INDC(NDS)-0833, 2021).", "At Au the isomer shift comes out as +8.93 mm/s.", "By Löwdin's projections in the DFT code, Au's d orbitals hold 9.67 electrons, and dxy + dx²−y² − (dxz + dyz)/2 − dz² is +0.01, with z along the axis of Vzz. These counts move charge from anions to cations, so they compare only between sites with like neighbours, and to about 0.03 electron. A positive imbalance makes Vzz more positive, but uneven p orbitals, which aren't counted, often outweigh it.", "The isomer shift is against a source in Pt, from the density at the nucleus by a straight line that is fitted to the measured shifts of 12 sites. It misses those by nearly a fifth of their range, so the shift isn't given as a value.", "The remaining notes are on the crystal's structure and ground state.", "We don't give the energy above the hull, which is in doubt."]}, "run_times": {"this_property": ["r²SCAN single point with electric field gradients (6 atoms, 1,620 k-points): 3.0 min on 4 vCPUs (Intel Xeon).", "r²SCAN single point with electric field gradients on a coarser k-mesh as a check (6 atoms, 675 k-points): 66 s on 4 vCPUs (Intel Xeon).", "r²SCAN single point (6 atoms, 336 k-points): 26 s on 4 vCPUs (Intel Xeon).", "Together these used 18 vCPU-minutes."]}}